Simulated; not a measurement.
{"material": "amorphous Sc₀.₅Tb₀.₅O₁.₀₉N₀.₂₇ on InP", "family": "amorphous insulators on silicon, germanium and other cubic channels", "design": {"channel": "InP", "host": "Tb", "guest": "Sc", "share": 0.5, "nitrogen": 0.2}, "what": "one periodic stack of amorphous Sc₀.₅Tb₀.₅O₁.₀₉N₀.₂₇ and InP(001), with two interfaces", "formula": "In48Sc30Tb30N18O75P40", "method": "A stack is periodic, with two abrupt interfaces on InP(001), and has no native oxide, interlayer, hydrogen or fixed charge. Both of the channel's faces end in In. The insulator has just enough extra anions to take the electrons of the faces' cut bonds. The insulator was melted and quenched between the faces by the learned potential PET-MAD, with every mass set to 25 u, under restraints that keep the channel whole, its back bonds free of anions, the anions apart and the film unpolarised. Then r²SCAN relaxed it for up to about eight steps at one k-point, with the channel's inner planes held, and lined up the two sides by the potentials at their atoms. The insulator's edges are medians over 6 cells of the glass alone, which PET-MAD quenched and r²SCAN relaxed. They are from PBE0 with 1/ε∞ of exact exchange, in one snapshot of PET-MAD's zero-point and 300 K vibrations. The channel's edges are HSE06's at r²SCAN's lattice, with the valence edge raised as spin–orbit coupling raises r²SCAN's. The code is our DFT code, but for the channel's lattice and spin–orbit shift and the glass's ε∞, which are VASP's.", "check_against_measurements": {"summary": "This method failed its check, against internal photoemission from one group on 12 channels and photoemission from seven groups on silicon. Between channels, a change in the insulator's conduction edge over the channel's valence edge was 0.68 eV off (root mean square), where 0.5 was allowed and predicting no change gives 0.70. A change of insulator was 0.69 eV off for electrons, against 0.64, and 0.87 for holes, against 0.92. Without silica, both were about twice as far off as predicting no change. Against internal photoemission, the conduction edges of insulators other than silica lay 0.5 eV too low on silicon, on average, and 0.5 eV too high on germanium. Barriers for holes were 0.7 eV too high on average, and Al₂O₃'s and HfO₂'s on silicon 0.9 to 2.3 eV too high. Nine of the alloy channels weren't compared, SiGe among them. The channel's gap, which the barrier for electrons subtracts, is unchecked, as are the density, the permittivity and the bonds.", "properties": {}}, "known_limit": "Where our DFT code holds a lanthanide's 4f shell in the core, it uses pslibrary's PAW files with an added f projector. That projector was set by agreement with VASP, so a repeat in VASP isn't wholly independent.", "caveats": ["The potential feels no long-range field, and it sets where the ions near the interface end up, and so the interface's dipole. Melting eight pairs again in r²SCAN moved their mean barriers by up to 0.7 eV, and the standard errors leave that out.", "A stack has a gap if r²SCAN gives it over 0.3 eV at its one k-point. The others are averaged in, and the mean is unsound if they are the majority.", "The learned potential treated Tb as Y. DFT has Tb with its 4f shell in the core, so the edges leave out any 4f levels.", "By our own rule, a cell is partly crystallised if its cations' strongest Bragg peak is over half a perfect crystal's. Glassy ones have 0.15 to 0.4 of it, and some lie between.", "The hybrid's gaps of these glasses can miss those of real films by about 2 eV either way. Silica's is 9.9 eV against a measured 8.9 (Afanas'ev and Stesmans, 2000)."], "this_stack": {"electron_barrier_ev": 1.768, "hole_barrier_ev": 0.977, "r2scan_gap_at_one_k_point_ev": 0.058}, "mean_of_all_stacks": {"electron_barrier_ev": 1.985, "hole_barrier_ev": 0.758, "percent_with_a_gap": 90.0}, "partly_crystallised": false, "strongest_bragg_peak_of_the_cations": 0.34, "mean_atom_of_the_channel_faces": {"bonds_to_insulator_anions": 1.938, "bonds_to_insulator_cations": 0.188, "bonds_along_the_face": 0.125, "share_with_under_four_bonds": 0.125}, "largest_force_left_ev_angstrom": 0.182, "quench_ps": 13.8, "structure_from_learned_potential": {"lattice_angstrom": [[11.81, 0.0, 0.0], [0.0, 11.81, 0.0], [0.0, 0.0, 32.78]], "sites_fractional": [["In", 0.9992, 0.0214, 0.453], ["In", 0.2439, 0.2226, 0.4449], ["In", 0.979, 0.5168, 0.4525], ["In", 0.2011, 0.7336, 0.4536], ["In", 0.5185, 0.0108, 0.4644], ["In", 0.789, 0.2528, 0.4521], ["In", 0.5014, 0.4769, 0.4447], ["In", 0.7704, 0.8144, 0.4548], ["P", 0.1196, 0.3765, 0.4103], ["P", 0.3881, 0.1109, 0.4068], ["P", 0.1199, 0.8798, 0.4056], ["P", 0.3705, 0.6272, 0.4142], ["P", 0.6384, 0.3632, 0.4046], ["P", 0.8801, 0.1249, 0.3996], ["P", 0.6176, 0.8884, 0.4074], ["P", 0.8578, 0.6429, 0.4086], ["In", 0.0046, 0.2544, 0.3586], ["In", 0.2509, 0.9964, 0.3606], ["In", 0.997, 0.7511, 0.3611], ["In", 0.2496, 0.4991, 0.3621], ["In", 0.4997, 0.2472, 0.3604], ["In", 0.7476, 0.9997, 0.3586], ["In", 0.4993, 0.7505, 0.3625], ["In", 0.7511, 0.5044, 0.3609], ["P", 0.125, 0.125, 0.3152], ["P", 0.375, 0.375, 0.3152], ["P", 0.125, 0.625, 0.3152], ["P", 0.375, 0.875, 0.3152], ["P", 0.625, 0.125, 0.3152], ["P", 0.875, 0.375, 0.3152], ["P", 0.625, 0.625, 0.3152], ["P", 0.875, 0.875, 0.3152], ["In", 0.0, 0.0, 0.2702], ["In", 0.25, 0.25, 0.2702], ["In", 0.0, 0.5, 0.2702], ["In", 0.25, 0.75, 0.2702], ["In", 0.5, 0.0, 0.2702], ["In", 0.75, 0.25, 0.2702], ["In", 0.5, 0.5, 0.2702], ["In", 0.75, 0.75, 0.2702], ["P", 0.125, 0.375, 0.2252], ["P", 0.375, 0.125, 0.2252], ["P", 0.125, 0.875, 0.2252], ["P", 0.375, 0.625, 0.2252], ["P", 0.625, 0.375, 0.2252], ["P", 0.875, 0.125, 0.2252], ["P", 0.625, 0.875, 0.2252], ["P", 0.875, 0.625, 0.2252], ["In", 0.0, 0.25, 0.1801], ["In", 0.25, 0.0, 0.1801], ["In", 0.0, 0.75, 0.1801], ["In", 0.25, 0.5, 0.1801], ["In", 0.5, 0.25, 0.1801], ["In", 0.75, 0.0, 0.1801], ["In", 0.5, 0.75, 0.1801], ["In", 0.75, 0.5, 0.1801], ["P", 0.125, 0.125, 0.1351], ["P", 0.375, 0.375, 0.1351], ["P", 0.125, 0.625, 0.1351], ["P", 0.375, 0.875, 0.1351], ["P", 0.625, 0.125, 0.1351], ["P", 0.875, 0.375, 0.1351], ["P", 0.625, 0.625, 0.1351], ["P", 0.875, 0.875, 0.1351], ["In", 0.0007, 0.9984, 0.0907], ["In", 0.2477, 0.2575, 0.0894], ["In", 0.995, 0.502, 0.0898], ["In", 0.2547, 0.7497, 0.0908], ["In", 0.5067, 0.9971, 0.0889], ["In", 0.7534, 0.2451, 0.0893], ["In", 0.4981, 0.4997, 0.0902], ["In", 0.751, 0.7497, 0.0902], ["P", 0.117, 0.3798, 0.0421], ["P", 0.3988, 0.1441, 0.0442], ["P", 0.1382, 0.883, 0.046], ["P", 0.3704, 0.6219, 0.0434], ["P", 0.6319, 0.3783, 0.0443], ["P", 0.8737, 0.1134, 0.0419], ["P", 0.6301, 0.8693, 0.04], ["P", 0.8804, 0.6355, 0.0436], ["In", 0.0207, 0.2232, 0.0001], ["In", 0.2425, 0.041, 0.0109], ["In", 0.0339, 0.7404, 0.9987], ["In", 0.1975, 0.5503, 0.9997], ["In", 0.5029, 0.2836, 0.9938], ["In", 0.7871, 0.957, 0.9946], ["In", 0.5176, 0.7204, 0.9999], ["In", 0.7373, 0.5262, 0.0019], ["Tb", 0.9839, 0.0008, 0.8226], ["O", 0.0918, 0.8249, 0.7154], ["O", 0.0976, 0.3277, 0.727], ["Sc", 0.7579, 0.0743, 0.7703], ["Sc", 0.9506, 0.7767, 0.888], ["O", 0.1517, 0.1019, 0.4818], ["Sc", 0.5055, 0.2123, 0.8817], ["Sc", 0.7865, 0.7083, 0.5833], ["N", 0.4523, 0.4219, 0.6254], ["Sc", 0.9598, 0.974, 0.5989], ["O", 0.9356, 0.3596, 0.6622], ["Tb", 0.4421, 0.0754, 0.5816], ["O", 0.9379, 0.7919, 0.8264], ["O", 0.7323, 0.2666, 0.6441], ["Sc", 0.4233, 0.2995, 0.6713], ["Tb", 0.2608, 0.6377, 0.5954], ["O", 0.241, 0.7411, 0.6511], ["O", 0.89, 0.6242, 0.5401], ["Sc", 0.2337, 0.9907, 0.5232], ["O", 0.3187, 0.6252, 0.8855], ["O", 0.6678, 0.4534, 0.5937], ["N", 0.1339, 0.8304, 0.9099], ["N", 0.5727, 0.0528, 0.8685], ["Sc", 0.4578, 0.1671, 0.7809], ["N", 0.8328, 0.1478, 0.8207], ["Tb", 0.7248, 0.3048, 0.7121], ["N", 0.6185, 0.6091, 0.962], ["O", 0.9331, 0.1781, 0.9433], ["Sc", 0.5248, 0.8056, 0.6376], ["Tb", 0.0237, 0.0147, 0.9364], ["Tb", 0.2715, 0.0302, 0.845], ["O", 0.8067, 0.444, 0.9498], ["O", 0.8962, 0.1449, 0.4921], ["O", 0.2514, 0.2733, 0.6621], ["Sc", 0.1915, 0.2924, 0.8313], ["Sc", 0.0579, 0.7716, 0.7729], ["O", 0.665, 0.7051, 0.6339], ["Tb", 0.5106, 0.5333, 0.5661], ["Tb", 0.3006, 0.6652, 0.7072], ["N", 0.5778, 0.9337, 0.6785], ["O", 0.6349, 0.1648, 0.4834], ["Tb", 0.705, 0.3087, 0.8219], ["Tb", 0.2337, 0.4651, 0.4947], ["O", 0.0841, 0.934, 0.6388], ["Sc", 0.8138, 0.4529, 0.6351], ["Sc", 0.1812, 0.1074, 0.6347], ["O", 0.06, 0.4047, 0.8075], ["Tb", 0.8564, 0.3143, 0.91], ["O", 0.2059, 0.684, 0.7697], ["N", 0.0742, 0.2208, 0.6092], ["O", 0.3282, 0.5079, 0.5482], ["Tb", 0.0218, 0.7852, 0.5285], ["O", 0.3503, 0.8534, 0.7225], ["O", 0.7666, 0.6369, 0.8109], ["Tb", 0.6792, 0.0514, 0.6356], ["O", 0.6726, 0.9045, 0.5015], ["N", 0.1837, 0.9245, 0.9045], ["O", 0.3145, 0.1954, 0.873], ["O", 0.1531, 0.474, 0.6082], ["Sc", 0.9079, 0.2198, 0.6248], ["Tb", 0.131, 0.5041, 0.7533], ["O", 0.2609, 0.1159, 0.5719], ["Sc", 0.5919, 0.2893, 0.6046], ["Tb", 0.5627, 0.5298, 0.6673], ["Sc", 0.3215, 0.789, 0.9033], ["O", 0.8525, 0.4057, 0.478], ["O", 0.894, 0.9372, 0.7661], ["O", 0.8902, 0.4047, 0.5772], ["Sc", 0.1005, 0.3895, 0.6631], ["O", 0.9239, 0.9631, 0.8834], ["Sc", 0.223, 0.2073, 0.7244], ["O", 0.4576, 0.7748, 0.94], ["O", 0.4879, 0.7468, 0.7912], ["O", 0.1222, 0.5563, 0.6888], ["O", 0.6597, 0.9288, 0.78], ["Tb", 0.9673, 0.9811, 0.7008], ["Sc", 0.5346, 0.9291, 0.8282], ["Tb", 0.0446, 0.18, 0.5405], ["O", 0.918, 0.8784, 0.4796], ["N", 0.4021, 0.0158, 0.7951], ["N", 0.1591, 0.1391, 0.9679], ["N", 0.4227, 0.9767, 0.5183], ["O", 0.3985, 0.1806, 0.7216], ["N", 0.1521, 0.0694, 0.7005], ["Tb", 0.5379, 0.8242, 0.5393], ["O", 0.5787, 0.437, 0.5068], ["Sc", 0.5116, 0.2797, 0.5036], ["Sc", 0.7863, 0.6906, 0.6773], ["O", 0.6992, 0.2379, 0.89], ["Tb", 0.3168, 0.8268, 0.7891], ["Tb", 0.9627, 0.2637, 0.7741], ["O", 0.6526, 0.6575, 0.5445], ["Sc", 0.9976, 0.5411, 0.5818], ["O", 0.6356, 0.1998, 0.7632], ["O", 0.8834, 0.1165, 0.5731], ["O", 0.6499, 0.804, 0.8495], ["Tb", 0.756, 0.063, 0.5279], ["Tb", 0.7699, 0.4813, 0.532], ["Sc", 0.1769, 0.5395, 0.8993], ["O", 0.3764, 0.8685, 0.8555], ["O", 0.4411, 0.7078, 0.586], ["O", 0.6419, 0.1403, 0.5742], ["N", 0.4587, 0.3157, 0.9347], ["O", 0.4831, 0.6869, 0.6869], ["O", 0.7189, 0.9631, 0.9356], ["O", 0.0914, 0.6951, 0.5839], ["O", 0.1492, 0.9048, 0.8082], ["O", 0.8039, 0.7051, 0.9072], ["O", 0.8692, 0.0558, 0.6485], ["Sc", 0.7324, 0.5536, 0.9089], ["Tb", 0.4494, 0.4142, 0.7679], ["O", 0.7254, 0.7246, 0.7379], ["O", 0.8924, 0.8175, 0.6745], ["Tb", 0.2678, 0.3312, 0.5844], ["N", 0.2673, 0.4765, 0.948], ["O", 0.1606, 0.3751, 0.8838], ["O", 0.8686, 0.8523, 0.5726], ["O", 0.1035, 0.1537, 0.8169], ["O", 0.9392, 0.8786, 0.9718], ["O", 0.3072, 0.2851, 0.7853], ["N", 0.5107, 0.1664, 0.6439], ["Sc", 0.22, 0.9097, 0.6835], ["N", 0.1043, 0.6085, 0.4863], ["Tb", 0.448, 0.5309, 0.9263], ["Tb", 0.642, 0.8048, 0.9153], ["O", 0.9793, 0.6165, 0.7676], ["O", 0.3792, 0.3466, 0.47], ["Sc", 0.4451, 0.0456, 0.6842], ["O", 0.8563, 0.162, 0.7296], ["O", 0.8105, 0.4409, 0.8632], ["O", 0.1632, 0.3297, 0.527], ["O", 0.4522, 0.2646, 0.5582], ["O", 0.8145, 0.3868, 0.7704], ["O", 0.5987, 0.5121, 0.7835], ["O", 0.5373, 0.3805, 0.7097], ["O", 0.2016, 0.8298, 0.5077], ["O", 0.0683, 0.9811, 0.549], ["Sc", 0.5954, 0.6459, 0.8251], ["Sc", 0.7365, 0.0695, 0.8829], ["Tb", 0.9339, 0.5491, 0.8287], ["N", 0.7402, 0.51, 0.6924], ["Tb", 0.5583, 0.8201, 0.7333], ["Tb", 0.0455, 0.7238, 0.6547], ["O", 0.5807, 0.5672, 0.8786], ["O", 0.3352, 0.9924, 0.6422], ["O", 0.0288, 0.6186, 0.8803], ["O", 0.3219, 0.5, 0.7366], ["Sc", 0.7486, 0.5501, 0.7554], ["N", 0.8917, 0.6117, 0.6269], ["Sc", 0.7845, 0.8055, 0.7933], ["O", 0.5726, 0.9205, 0.5929], ["O", 0.5177, 0.2917, 0.8268], ["Tb", 0.2615, 0.2873, 0.9316]]}, "structure_after_r2scan": {"lattice_angstrom": [[11.81, 0.0, 0.0], [0.0, 11.81, 0.0], [0.0, 0.0, 32.78]], "sites_fractional": [["In", 0.998, 0.0113, 0.4516], ["In", 0.2389, 0.223, 0.4529], ["In", 0.9817, 0.5075, 0.4518], ["In", 0.2011, 0.7261, 0.4521], ["In", 0.5157, 0.0009, 0.4628], ["In", 0.7904, 0.243, 0.4512], ["In", 0.5098, 0.4758, 0.4477], ["In", 0.7705, 0.8028, 0.4541], ["P", 0.1214, 0.3705, 0.4102], ["P", 0.3815, 0.1149, 0.4096], ["P", 0.1208, 0.8757, 0.405], ["P", 0.3717, 0.6229, 0.4138], ["P", 0.6404, 0.3595, 0.4049], ["P", 0.8823, 0.1191, 0.3984], ["P", 0.6199, 0.8837, 0.4067], ["P", 0.8598, 0.6371, 0.4086], ["In", 0.0045, 0.2534, 0.3588], ["In", 0.2523, 0.9979, 0.3617], ["In", 0.9961, 0.7493, 0.3611], ["In", 0.2493, 0.497, 0.3627], ["In", 0.4974, 0.2458, 0.3619], ["In", 0.7458, 0.9981, 0.3584], ["In", 0.4981, 0.7487, 0.3625], ["In", 0.7494, 0.5019, 0.3612], ["P", 0.125, 0.125, 0.3152], ["P", 0.375, 0.375, 0.3152], ["P", 0.125, 0.625, 0.3152], ["P", 0.375, 0.875, 0.3152], ["P", 0.625, 0.125, 0.3152], ["P", 0.875, 0.375, 0.3152], ["P", 0.625, 0.625, 0.3152], ["P", 0.875, 0.875, 0.3152], ["In", 0.0, 0.0, 0.2702], ["In", 0.25, 0.25, 0.2702], ["In", 0.0, 0.5, 0.2702], ["In", 0.25, 0.75, 0.2702], ["In", 0.5, 0.0, 0.2702], ["In", 0.75, 0.25, 0.2702], ["In", 0.5, 0.5, 0.2702], ["In", 0.75, 0.75, 0.2702], ["P", 0.125, 0.375, 0.2252], ["P", 0.375, 0.125, 0.2252], ["P", 0.125, 0.875, 0.2252], ["P", 0.375, 0.625, 0.2252], ["P", 0.625, 0.375, 0.2252], ["P", 0.875, 0.125, 0.2252], ["P", 0.625, 0.875, 0.2252], ["P", 0.875, 0.625, 0.2252], ["In", 0.0, 0.25, 0.1801], ["In", 0.25, 0.0, 0.1801], ["In", 0.0, 0.75, 0.1801], ["In", 0.25, 0.5, 0.1801], ["In", 0.5, 0.25, 0.1801], ["In", 0.75, 0.0, 0.1801], ["In", 0.5, 0.75, 0.1801], ["In", 0.75, 0.5, 0.1801], ["P", 0.125, 0.125, 0.1351], ["P", 0.375, 0.375, 0.1351], ["P", 0.125, 0.625, 0.1351], ["P", 0.375, 0.875, 0.1351], ["P", 0.625, 0.125, 0.1351], ["P", 0.875, 0.375, 0.1351], ["P", 0.625, 0.625, 0.1351], ["P", 0.875, 0.875, 0.1351], ["In", 0.0042, 0.997, 0.0894], ["In", 0.2485, 0.2531, 0.0878], ["In", 0.9935, 0.5016, 0.0893], ["In", 0.2523, 0.7524, 0.09], ["In", 0.5033, 0.9999, 0.0875], ["In", 0.7525, 0.2467, 0.0887], ["In", 0.4967, 0.5002, 0.0895], ["In", 0.7488, 0.7516, 0.09], ["P", 0.1153, 0.3775, 0.0433], ["P", 0.3835, 0.1316, 0.0416], ["P", 0.1424, 0.8869, 0.0448], ["P", 0.3675, 0.6216, 0.0437], ["P", 0.6241, 0.374, 0.0434], ["P", 0.8788, 0.1197, 0.0425], ["P", 0.629, 0.8705, 0.0402], ["P", 0.8739, 0.6332, 0.0439], ["In", 0.0287, 0.2199, 0.9978], ["In", 0.2604, 0.0139, 0.9917], ["In", 0.0334, 0.7393, 0.0029], ["In", 0.1957, 0.5446, 0.0], ["In", 0.4966, 0.2633, 0.9943], ["In", 0.7924, 0.9618, 0.9984], ["In", 0.5069, 0.7278, 0.9988], ["In", 0.7221, 0.5295, 0.0031], ["Tb", 0.9844, 0.9855, 0.8212], ["O", 0.0952, 0.8103, 0.7141], ["O", 0.1, 0.3109, 0.7247], ["Sc", 0.7575, 0.057, 0.7701], ["Sc", 0.9529, 0.7668, 0.8874], ["O", 0.1506, 0.0852, 0.4816], ["Sc", 0.5123, 0.1871, 0.8813], ["Sc", 0.7878, 0.6938, 0.5826], ["N", 0.4491, 0.4035, 0.6227], ["Sc", 0.9619, 0.9592, 0.5982], ["O", 0.9371, 0.3411, 0.6616], ["Tb", 0.4445, 0.0591, 0.5803], ["O", 0.9426, 0.7786, 0.8257], ["O", 0.7346, 0.2492, 0.6422], ["Sc", 0.4254, 0.2841, 0.6693], ["Tb", 0.2631, 0.6178, 0.5967], ["O", 0.2459, 0.7287, 0.6508], ["O", 0.8945, 0.6109, 0.5397], ["Sc", 0.2343, 0.9769, 0.5221], ["O", 0.331, 0.6267, 0.8935], ["O", 0.6684, 0.4415, 0.5967], ["N", 0.1323, 0.8247, 0.9095], ["N", 0.5899, 0.0214, 0.8732], ["Sc", 0.4611, 0.1493, 0.779], ["N", 0.833, 0.1296, 0.8193], ["Tb", 0.7285, 0.2862, 0.7109], ["N", 0.6035, 0.6103, 0.9614], ["O", 0.9291, 0.1773, 0.9399], ["Sc", 0.5262, 0.7876, 0.6367], ["Tb", 0.0182, 0.0084, 0.9359], ["Tb", 0.2679, 0.0145, 0.8429], ["O", 0.7941, 0.4591, 0.9504], ["O", 0.8977, 0.1346, 0.4912], ["O", 0.2541, 0.2557, 0.6598], ["Sc", 0.2008, 0.279, 0.8284], ["Sc", 0.06, 0.7591, 0.7715], ["O", 0.6681, 0.6912, 0.6327], ["Tb", 0.5137, 0.5173, 0.5646], ["Tb", 0.3047, 0.6492, 0.7073], ["N", 0.5793, 0.9173, 0.6779], ["O", 0.6383, 0.1499, 0.4818], ["Tb", 0.7023, 0.3063, 0.8208], ["Tb", 0.241, 0.4632, 0.4921], ["O", 0.0879, 0.9225, 0.638], ["Sc", 0.8171, 0.4371, 0.6351], ["Sc", 0.1836, 0.0906, 0.633], ["O", 0.0611, 0.3898, 0.8058], ["Tb", 0.833, 0.3159, 0.9149], ["O", 0.2029, 0.6665, 0.7692], ["N", 0.0758, 0.2063, 0.6081], ["O", 0.3305, 0.4936, 0.5473], ["Tb", 0.0228, 0.7704, 0.5275], ["O", 0.3525, 0.8358, 0.7232], ["O", 0.7649, 0.6256, 0.8118], ["Tb", 0.6824, 0.0322, 0.6337], ["O", 0.6757, 0.8835, 0.5015], ["N", 0.1841, 0.9204, 0.9069], ["O", 0.316, 0.177, 0.8704], ["O", 0.1537, 0.4538, 0.6047], ["Sc", 0.9076, 0.2041, 0.6231], ["Tb", 0.1258, 0.4894, 0.7501], ["O", 0.2622, 0.1035, 0.5706], ["Sc", 0.596, 0.2715, 0.6028], ["Tb", 0.5678, 0.5132, 0.6636], ["Sc", 0.3238, 0.7945, 0.9075], ["O", 0.8564, 0.3953, 0.4769], ["O", 0.8987, 0.919, 0.7641], ["O", 0.8922, 0.3894, 0.5766], ["Sc", 0.1023, 0.3667, 0.6601], ["O", 0.9189, 0.9541, 0.8819], ["Sc", 0.2273, 0.1937, 0.7223], ["O", 0.459, 0.8127, 0.9447], ["O", 0.4842, 0.7085, 0.7877], ["O", 0.1248, 0.5409, 0.685], ["O", 0.6676, 0.9006, 0.7836], ["Tb", 0.9698, 0.9684, 0.6998], ["Sc", 0.5373, 0.9104, 0.8308], ["Tb", 0.0455, 0.1633, 0.5391], ["O", 0.9165, 0.8712, 0.4794], ["N", 0.4111, 0.9965, 0.7949], ["N", 0.1572, 0.1408, 0.9636], ["N", 0.4239, 0.9632, 0.5167], ["O", 0.4028, 0.1647, 0.7192], ["N", 0.1573, 0.054, 0.6998], ["Tb", 0.5379, 0.8061, 0.5377], ["O", 0.5896, 0.4156, 0.5093], ["Sc", 0.5158, 0.2646, 0.5016], ["Sc", 0.7886, 0.6752, 0.6762], ["O", 0.6913, 0.2275, 0.8873], ["Tb", 0.32, 0.8043, 0.7903], ["Tb", 0.9658, 0.2456, 0.7738], ["O", 0.6569, 0.6403, 0.5433], ["Sc", 0.9992, 0.5276, 0.5813], ["O", 0.6356, 0.1807, 0.7607], ["O", 0.885, 0.1008, 0.5716], ["O", 0.611, 0.7709, 0.8576], ["Tb", 0.7586, 0.0451, 0.5258], ["Tb", 0.7732, 0.4671, 0.5316], ["Sc", 0.1873, 0.5389, 0.8999], ["O", 0.3723, 0.8558, 0.8552], ["O", 0.4446, 0.6905, 0.5861], ["O", 0.6442, 0.123, 0.5723], ["N", 0.461, 0.2963, 0.9339], ["O", 0.4869, 0.6697, 0.6858], ["O", 0.7382, 0.9839, 0.9391], ["O", 0.0948, 0.6798, 0.5836], ["O", 0.15, 0.8882, 0.8059], ["O", 0.7994, 0.7196, 0.9086], ["O", 0.8728, 0.0412, 0.6469], ["Sc", 0.7237, 0.5699, 0.9106], ["Tb", 0.4524, 0.3973, 0.766], ["O", 0.7274, 0.7054, 0.7358], ["O", 0.8942, 0.8034, 0.674], ["Tb", 0.2759, 0.3141, 0.5814], ["N", 0.2618, 0.463, 0.9494], ["O", 0.2025, 0.3855, 0.8751], ["O", 0.871, 0.8372, 0.5727], ["O", 0.1059, 0.1386, 0.8162], ["O", 0.9406, 0.8788, 0.9762], ["O", 0.3117, 0.264, 0.7822], ["N", 0.5152, 0.1505, 0.6422], ["Sc", 0.2244, 0.894, 0.6831], ["N", 0.1038, 0.6026, 0.4855], ["Tb", 0.4534, 0.5091, 0.9267], ["Tb", 0.6371, 0.837, 0.918], ["O", 0.9699, 0.6054, 0.7657], ["O", 0.3885, 0.3457, 0.4691], ["Sc", 0.4478, 0.0306, 0.6823], ["O", 0.8576, 0.1414, 0.729], ["O", 0.8184, 0.4239, 0.8616], ["O", 0.1807, 0.3066, 0.5175], ["O", 0.4555, 0.2461, 0.5561], ["O", 0.821, 0.369, 0.768], ["O", 0.6128, 0.4758, 0.786], ["O", 0.5378, 0.3669, 0.7072], ["O", 0.2032, 0.8168, 0.5069], ["O", 0.0705, 0.9683, 0.5486], ["Sc", 0.5936, 0.6237, 0.8264], ["Sc", 0.7557, 0.0654, 0.8818], ["Tb", 0.9394, 0.5338, 0.8294], ["N", 0.7435, 0.4929, 0.692], ["Tb", 0.5588, 0.8023, 0.7336], ["Tb", 0.0483, 0.7095, 0.654], ["O", 0.5829, 0.5282, 0.8777], ["O", 0.3378, 0.9779, 0.6404], ["O", 0.0287, 0.6063, 0.8817], ["O", 0.3187, 0.4823, 0.737], ["Sc", 0.7566, 0.5315, 0.755], ["N", 0.8934, 0.5967, 0.6261], ["Sc", 0.797, 0.7841, 0.787], ["O", 0.5747, 0.9025, 0.5916], ["O", 0.5178, 0.2639, 0.8259], ["Tb", 0.2645, 0.2774, 0.9278]]}, "definitions": "The barrier for holes is the channel's valence edge less the insulator's, and that for electrons is the insulator's conduction edge less the channel's. By our own rule, the glass's valence edge passes over one filled level for every 20 anions, which in oxides usually puts it 0.2 to 0.7 eV under the highest, and with nitrogen can put it further. Its conduction edge passes over up to as many empty levels that are spread over fewer than ten atoms.", "run_times": ["r²SCAN and HSE06 on the channel's crystal in our DFT code (8 atoms): 28 s on 16 vCPUs (AMD EPYC).", "melt, quench and vibrations of the glass with PET-MAD, 6 runs (104 atoms): 1,867 to 4,102 s each on 4 vCPUs (AMD EPYC).", "r²SCAN relaxation of the glass in our DFT code, 6 runs (104 atoms): 170 to 653 s each on 16 vCPUs (AMD EPYC, Intel Xeon).", "levels of the glass in our DFT code, once with HSE06 and twice with dielectric-dependent PBE0, 6 runs (104 atoms): 413 to 1,219 s each on 16 vCPUs (Intel Xeon).", "melt and quench of the insulator on the channel with PET-MAD, 10 runs (241 atoms): 643 to 1,554 s each on 16 vCPUs (AMD EPYC, Intel Xeon).", "r²SCAN relaxation of the stack in our DFT code, 10 runs (241 atoms): 414 to 930 s each on 16 vCPUs (Intel Xeon)."]}